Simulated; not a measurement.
{"what": "The least recoil energy that knocks Mo off a surface, as in sputtering and in the ion step of plasma atomic layer etching", "surface": "bare Mo(110), then modified (added S: 1 in the cell, or 1.2 per nm²)", "kick": "It's given to the Mo atom, along the outward normal.", "series": "Other records change the material, its ending, the modifier, its coverage, the kicked atoms or the angle.", "method": "Born–Oppenheimer molecular dynamics in plane-wave PAW DFT, with r²SCAN in VASP, a cutoff of 400 eV and no dipole correction. It has a shifted 2×2 mesh, Gaussian smearing of 0.2 eV, whose free energy it follows, and the PAW files Mo and S.", "search": "The kicked atoms are given one common velocity, and the rest start still, at 0 K. Velocity Verlet moves them on VASP's forces, with no thermostat and a time step that keeps each move under about 0.1 Å. As bonds stretch, the electrons are solved again from spin-polarised starts, and a lower state is taken. A trial near the threshold then goes back to about where that state became the lower. The energy that it still gains is added to the outward motion of the kicked atoms and their ligands. A trial ends once the leading atom has turned back, or has come clear, with whatever it carries, by 2.5 Å more than the covalent radii's sum and at least 4 Å, or by 0.8 Å less once it's over the whole slab and pulled by under 0.2 eV/Å. One that does neither in 1.6 ps or 700 steps, or that nears the slab's next image, counts as not leaving. One that is clear counts as leaving if it has energy to spare. That is its kinetic energy along the normal, less the binding that remains and the numerical drift of the total energy, of which a hot molecule, or one with atoms that weren't kicked, is charged only its rise's share. The binding comes from the slab and the fragment calculated apart, each neutral and as it stands. Kicks are tried until one that takes it off and one that doesn't lie within 6%. That assumes that a stronger kick never does less, which can fail where the atom runs into others or can take them with it. Where that seemed likely, a weaker kick was tried too.", "limits": "This is one site and one direction, and counts only the first flight. What leaves is taken to be neutral, and the electrons stay in their lowest state that was found. Their total spin is free to change, which a real flight may be too quick for, and would then cost more. There are no vibrations, which would spread the threshold, and no spin–orbit coupling, which would lower it for a heavy open-shell atom. It isn't the ion energy at which sputtering begins, since an ion passes on only part of its energy, and that has to be turned outwards.", "check_against_measurements": "Three thresholds in r²SCAN were checked against electron-beam damage. A threshold's largest part is the energy to free an atom, which was checked by 24 elements' cohesive energies, without zero-point or spin–orbit terms. In r²SCAN those are a mean of 0.36 eV (6%) off, and the differences between elements 0.51 eV (25%), of which 94% have the right sign. The three thresholds meet the marks that were set beforehand, but those differences miss theirs, of 20%, so a comparison between elemental solids is rough. Mo's own cohesive energy is 5.70 eV, 16.5% under the measured one (Kittel, 2005). Its bonds to other elements weren't checked.", "slab": "Mo₆₀S, over 84 Å². The slab was cut from the bulk crystal, with 5 atomic layers. The lowest 2 are held at the bulk's places. The modified layer is the lowest, in r²SCAN+rVV10 in our DFT code, of those that learned potentials proposed after 6,102 trial structures. A plasma leaves a layer that is less ordered, and often thicker. Its lattice is r²SCAN+rVV10's, from our DFT code. Its free atoms were relaxed in r²SCAN in VASP, to a largest force of 0.03 eV/Å.", "threshold_in_r²SCAN": {"eV": 7.55, "between_eV": [7.344, 7.748], "found": "as the middle of those two kicks, to within 2.7%", "the_Mo_leaves_just_above_it_as": "Mo", "ratio_to_the_frozen_removal_energy": 1.03}, "the_kicked_atoms": {"about": "In r²SCAN, before the kick. Bonds are judged by distance, up to 1.25 times the covalent radii's sum, but none is counted between a compound's cations, and only one for an H on a non-metal. Bader's charges scatter by about 0.1 e between like atoms.", "kicked_mass_Da": 96.0, "depth_of_the_Mo_under_the_highest_atom_Å": 1.66, "bonds_to_the_rest_Å": {"Mo–Mo": [2.68, 2.69, 2.73, 2.74, 2.75, 2.76, 3.12, 3.12, 3.14, 3.15], "Mo–S": [2.75]}, "in_the_way": "Going straight, a kicked Mo would pass 2.19 Å from S 60. They're 2.75 Å apart at rest, and their covalent radii sum to 2.59. So it probably has to squeeze past, and the threshold may not be a measure of its bonds alone.", "Bader_charges_e": {"the_kicked_Mo": 0.12, "mean_of_the_atoms_that_hold_it": {"Mo": 0.03, "S": -0.83}}}, "frozen_removal_energy": {"about": "The energy to take the kicked atoms far away with every atom frozen, theirs and the slab's, as single points on the r²SCAN structure. The slab and the free atoms are each neutral, and each the lowest that a few starting spins led to. The other methods start from r²SCAN's electronic states, and only rVV10 has long-range dispersion. Nothing relaxes, so it's more than a desorption energy.", "eV": {"r²SCAN": 7.32, "r²SCAN+rVV10": 7.72, "PBEsol": 8.95, "RPBE": 7.05}, "the_methods": "agree that it costs energy", "spread_eV": 1.9, "spread_%_of_r²SCAN's": 26.0, "moments_in_r²SCAN_μB": {"free Mo": 6, "the slab that is left": 0.0}}, "trials_in_r²SCAN": [{"kick_eV": 7.344, "outcome": "the Mo turned back", "after_fs": 400, "steps_calculated": 144, "highest_rise_Å": 4.15, "drift_of_the_total_energy_%_of_the_kick": 0.1}, {"kick_eV": 7.748, "outcome": "Mo leaves", "after_fs": 273, "steps_calculated": 74, "highest_rise_Å": 4.67, "kinetic_energy_along_the_normal_eV": 0.22, "binding_that_remains_eV": 0.16, "spare_eV": 0.05, "gained_by_changes_of_spin_state_eV": 0.02, "drift_of_the_total_energy_%_of_the_kick": 0.1}, {"kick_eV": 8.174, "outcome": "Mo leaves", "after_fs": 223, "steps_calculated": 67, "highest_rise_Å": 4.68, "kinetic_energy_along_the_normal_eV": 0.62, "binding_that_remains_eV": 0.16, "spare_eV": 0.46, "gained_by_changes_of_spin_state_eV": 0.04, "drift_of_the_total_energy_%_of_the_kick": 0.1}, {"kick_eV": 10.55, "outcome": "Mo leaves", "after_fs": 151, "steps_calculated": 61, "highest_rise_Å": 4.86, "kinetic_energy_along_the_normal_eV": 2.99, "binding_that_remains_eV": 0.14, "spare_eV": 2.83, "gained_by_changes_of_spin_state_eV": 0.01, "drift_of_the_total_energy_%_of_the_kick": 0.2}], "the_slowest_flight_that_left": {"about": "In r²SCAN, after the kick of 7.748 eV. The rise, the kinetic energy and the pull are along the normal, for the centre of mass of the kicked atoms with any ligands that hung on them, less any that have broken away. Their moment is that within the PAW spheres, which hold only part of it.", "columns": ["fs", "rise_Å", "kinetic_energy_eV", "the_cell's_potential_energy_eV", "pull_back_eV_per_Å", "moment_μB"], "rows": [[14.56, 0.56, 6.82, 0.92, 2.72, 0.0], [27.2, 1.01, 5.57, 2.09, 2.71, 1.84], [44.22, 1.54, 4.27, 3.17, 2.18, 2.97], [63.65, 2.07, 3.17, 4.17, 2.08, 3.75], [82.48, 2.51, 2.27, 5.1, 1.94, 4.1], [112.13, 3.06, 1.33, 6.22, 1.43, 4.33], [146.1, 3.55, 0.76, 6.71, 0.94, 4.45], [192.81, 4.04, 0.42, 6.89, 0.47, 4.52], [252.26, 4.52, 0.26, 7.19, 0.25, 4.55]], "hardest_pull_eV_per_Å": 3.05, "at_a_rise_of_Å": 0.74, "as_Mo_comes_clear": {"angle_from_the_normal_deg": 27, "kinetic_energy_of_its_sideways_motion_eV": 0.06, "kinetic_energy_of_the_slab_eV": 0.31, "largest_move_of_an_atom_of_the_slab_Å": 0.48}}, "least_energy_of_a_particle_that_could_give_the_kick": {"about": "By the kinematics of one elastic head-on collision, from the r²SCAN threshold. They hold only for one direct hit from behind the atom, as by an electron that has crossed a thin foil, and aren't thresholds for a plasma's ions.", "an_ion_eV": {"He": 49.1, "Ne": 13.1, "Ar": 9.09, "Kr": 7.58, "Xe": 7.73}, "an_electron_keV": 263.0}, "tests_of_the_method": {"The frozen removal energy in r²SCAN on a shifted 4×4 mesh": {"eV": 7.36, "difference_eV": 0.04, "difference_%": 0.5}, "The frozen removal energy in r²SCAN with harder or semicore PAW files at 600 eV": {"eV": 7.21, "difference_eV": -0.11, "difference_%": -1.5}}, "structure": {"about": "In Å, with atoms counted from 0.", "cell": [[10.428, 0.0, 0.0], [-3.792, 8.044, 0.0], [0.0, 0.0, 24.5]], "symbols": ["Mo", "Mo", "Mo", "Mo", "Mo", "Mo", "Mo", "Mo", "Mo", "Mo", "Mo", "Mo", "Mo", "Mo", "Mo", "Mo", "Mo", "Mo", "Mo", "Mo", "Mo", "Mo", "Mo", "Mo", "Mo", "Mo", "Mo", "Mo", "Mo", "Mo", "Mo", "Mo", "Mo", "Mo", "Mo", "Mo", "Mo", "Mo", "Mo", "Mo", "Mo", "Mo", "Mo", "Mo", "Mo", "Mo", "Mo", "Mo", "Mo", "Mo", "Mo", "Mo", "Mo", "Mo", "Mo", "Mo", "Mo", "Mo", "Mo", "Mo", "S"], "positions": [[-0.474, 4.692, 2.0], [0.0, 7.373, 2.0], [1.422, 0.67, 2.0], [1.896, 3.352, 2.0], [2.37, 6.033, 2.0], [4.266, 2.011, 2.0], [4.74, 4.692, 2.0], [5.214, 7.373, 2.0], [6.636, 0.67, 2.0], [7.11, 3.352, 2.0], [-2.844, 6.033, 2.0], [-0.948, 2.011, 2.0], [0.948, 5.362, 4.223], [5.214, 0.0, 4.223], [2.844, 1.341, 4.223], [3.318, 4.022, 4.223], [3.792, 6.703, 4.223], [5.688, 2.681, 4.223], [6.162, 5.362, 4.223], [0.0, 0.0, 4.223], [8.058, 1.341, 4.223], [-1.896, 4.022, 4.223], [-1.422, 6.703, 4.223], [0.474, 2.681, 4.223], [2.374, 6.029, 6.435], [6.639, 0.672, 6.452], [4.264, 2.019, 6.433], [4.742, 4.694, 6.459], [3.785, 6.713, 8.709], [8.058, 1.341, 8.683], [5.693, 2.673, 8.712], [6.162, 5.362, 8.724], [5.203, 7.392, 10.886], [-0.876, 2.047, 10.817], [7.12, 3.334, 10.886], [-2.857, 6.02, 10.805], [7.107, 3.355, 6.456], [11.373, -2.013, 6.459], [9.009, -0.673, 6.456], [9.476, 2.009, 6.451], [8.538, 4.012, 8.71], [12.781, -1.348, 8.684], [10.422, 0.009, 8.712], [10.935, 2.696, 8.638], [9.952, 4.697, 10.797], [3.802, -0.675, 10.757], [11.846, 0.681, 10.793], [1.885, 3.356, 10.757], [8.06, 8.706, 6.433], [12.322, 3.351, 6.45], [9.949, 4.696, 6.435], [10.429, 7.374, 6.45], [9.479, 9.384, 8.678], [13.762, 4.029, 8.684], [11.375, 5.363, 8.675], [11.815, 8.03, 8.638], [10.905, 10.044, 10.794], [4.753, 4.705, 10.805], [12.799, 6.028, 10.797], [2.771, 8.68, 10.817], [4.271, 9.375, 12.545]], "held_atoms": [0, 1, 2, 3, 4, 5, 6, 7, 8, 9, 10, 11, 12, 13, 14, 15, 16, 17, 18, 19, 20, 21, 22, 23], "kicked_atoms": [32], "direction_of_the_kick": [0, 0, 1], "moves_of_over_0.2_Å_by_the_end_of_the_trial_at_7.748_eV": {"Mo 32": [0.31, -0.7, 4.67], "S 60": [-0.22, 0.42, 0.07]}}, "run_times": ["r²SCAN relaxation in VASP (61 atoms): 1,252 s on 32 vCPUs (Intel Xeon).", "single point in VASP (r²SCAN), 9 runs (60 to 61 atoms): 204 to 1,857 s each on 32 vCPUs (AMD EPYC, Intel Xeon).", "single points of a free atom or molecule in VASP, in several spin states (r²SCAN), 2 runs (1 atoms): 260 to 942 s each on 16 vCPUs (AMD EPYC).", "a leg of a r²SCAN trajectory in VASP, 12 runs (61 atoms): 1,599 to 10,746 s each on 32 vCPUs (AMD EPYC, Intel Xeon).", "single points in VASP (r²SCAN, r²SCAN+rVV10, PBEsol, RPBE), 2 runs (60 to 61 atoms): 324 to 387 s each on 32 vCPUs (Intel Xeon).", "single points of a free atom or molecule in VASP, in several spin states (r²SCAN, r²SCAN+rVV10, PBEsol, RPBE) (1 atoms): 277 s on 16 vCPUs (AMD EPYC).", "r²SCAN single point in VASP, with Bader's charges by critic2 (61 atoms): 206 s on 32 vCPUs (AMD EPYC)."]}